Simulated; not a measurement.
{"formula": "Sn5Te4S", "space_group": "R3m", "property": "a calculation that gave no result", "of": {"calculation": "harmonic phonons", "settings": {"functional": "r2SCAN", "listed": true}}, "method": {"name": "harmonic phonons, for the crystal as relaxed in r²SCAN+rVV10", "program": "dft"}, "caution": "Some of these results are doubtful; see the notes after them.", "structure": {"cell": {"a": 4.398, "c": 53.9}, "sites": [["Sn", "3a", 0, 0, 0], ["Sn", "3a", 0, 0, 0.1944], ["Sn", "3a", 0, 0, 0.3886], ["Sn", "3a", 0, 0, 0.5972], ["Sn", "3a", 0, 0, 0.7915], ["Te", "3a", 0, 0, 0.0882], ["Te", "3a", 0, 0, 0.2967], ["Te", "3a", 0, 0, 0.4911], ["Te", "3a", 0, 0, 0.8939], ["S", "3a", 0, 0, 0.6918]], "relaxed_in": "r²SCAN+rVV10", "starting_structure": "a calculated one, made by putting other elements into a structure from the Materials Project or the Crystallography Open Database and relaxing it with the learned potential PET-OMat"}, "ground_state": {"method": "r²SCAN+rVV10", "program": "dft", "energy_above_hull_meV_per_atom": 29, "magnetic_order": "none"}, "notes_on_the_results": {"notes": ["The spectrum isn't settled, since in the runs for the forces the crystal didn't keep the energy or the gap with which it relaxed.", "The remaining notes are on the crystal's structure and ground state.", "In r²SCAN+rVV10, a gap as narrow as this crystal's is often half the real one, or less."]}, "run_times": {"this_calculation": ["r²SCAN+rVV10 single point (10 atoms, 200 k-points): 27 s on 4 vCPUs (AMD EPYC)."]}}